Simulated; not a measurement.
{"formula": "NaAg3Br4", "space_group": "I-42m", "property": "Bader charges", "method": {"name": "r²SCAN+rVV10, with Bader's analysis of the density", "program": "our DFT code", "known_error": "In our tests on over 100 crystals, our DFT code's and VASP's mean charges of an element differed by 0.01 e in the median, and by about 0.3 e at most, in perchlorates, where our DFT code's match a calculation with all the electrons."}, "notes": ["A Bader charge is not an oxidation state: in a salt it's usually smaller, and in an alloy it also counts how the atoms share the space.", "Our own script averages the atoms' charges, and gives any maximum of the density on a bond between two like atoms of a non-metal or metalloid to those atoms.", "The remaining notes are on the crystal's structure and ground state.", "r²SCAN+rVV10 puts Cu's and Ag's filled d levels too high, so such a compound's gap is typically 1 to 2 eV too narrow, and can close."], "structure": {"cell": {"a": 6.29, "c": 12.408}, "sites": [["Na", "2a", 0, 0, 0], ["Ag", "2b", 0, 0, 0.5], ["Ag", "4d", 0, 0.5, 0.25], ["Br", "8i", 0.2427, 0.2427, 0.3714]], "relaxed_in": "r²SCAN+rVV10", "starting_structure": "a calculated one from the Alexandria database"}, "values": {"mean_charges_e": {"Na": 0.87, "Ag": 0.48, "Br": -0.58}, "mean_basin_volumes_Å3": {"Na": 10.5, "Ag": 25.3, "Br": 39.4}}, "ground_state": {"method": "r²SCAN+rVV10", "program": "our DFT code", "energy_above_hull_meV_per_atom": 94, "magnetic_order": "none"}, "run_times": {"this_property": ["Our DFT code, r²SCAN+rVV10 single point with Bader charges (8 atoms, 147 k-points): 31 s on 4 vCPUs (AMD EPYC)."]}}